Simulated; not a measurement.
{"formula": "La2Ti2O5Se2", "space_group": "C2/m", "property": "Seebeck coefficient against doping and temperature", "of": {"carriers": "electrons"}, "method": {"name": "Boltzmann equation at a constant relaxation time, on HSE06's bands with spin–orbit coupling, as our own script fitted them to its levels and r²SCAN's", "program": "The DFT code and BoltzTraP2 26.3.1", "known_error": "In our tests on 16 doped crystals with gaps under 1 eV in r²SCAN, it missed 66 measured coefficients by 20 μV/K in the median, and nine in ten by under 70. Our checks add no k-points between the lines that a note describes, so a value can occasionally be off by several times what they show, above all where many bands cross near an edge, as in a supercell."}, "notes": ["Each mass is that of one parabolic band with as many electrons and the same conductivity or Seebeck coefficient.", "While one sign of carrier conducts, the coefficient depends on how the relaxation time changes with energy, and not on its length. The second set of values has scattering in proportion to the density of states, which in doped crystals missed measurements by more, nearly always falling short, and sometimes had the wrong sign.", "Doping only moves the Fermi level in the static crystal's bands, which is crude at 10²¹ per cm³. Phonon drag and polarons are left out, and whether the crystal can be so doped or so heated isn't calculated."], "caution": "Some of these results are doubtful; see the notes after them.", "structure": {"cell": {"a": 5.594, "b": 5.588, "c": 12.422, "beta": 102.67}, "sites": [["La", "4i", 0.3429, 0, 0.6853], ["Ti", "4i", 0.0549, 0, 0.1478], ["O", "2a", 0, 0, 0], ["O", "8j", 0.1499, 0.246, 0.8184], ["Se", "4i", 0.2013, 0, 0.4019]], "relaxed_in": "r²SCAN", "starting_structure": "a calculated one from the Alexandria database"}, "values": {"net_doping_per_cm3": [1e+18, 1e+19, 1e+20, 1e+21], "seebeck_coefficient_microvolt_per_K": {"300 K": [-534, -337, -147, -50], "600 K": [-623, -425, -233, -92], "900 K": [-689, -492, -298, -138]}, "seebeck_coefficient_with_scattering_by_density_of_states_microvolt_per_K": {"300 K": [-510, -314, -127, -5], "600 K": [-574, -376, -180, -17], "900 K": [-618, -422, -225, -47]}, "seebeck_coefficient_by_axis_microvolt_per_K": {"best conducting": {"300 K": [-536, -339, -148, -51], "600 K": [-624, -426, -234, -92], "900 K": [-690, -492, -298, -137]}, "second": {"300 K": [-534, -337, -147, -48], "600 K": [-622, -425, -233, -91], "900 K": [-689, -492, -298, -138]}, "third": {"300 K": [-435, -236, null, null], "600 K": [null, null, null, null], "900 K": [null, null, null, null]}}, "conductivity_over_relaxation_time_1e18_per_ohm_m_s": {"300 K": [0.024, 0.24, 2.3, 21], "600 K": [0.022, 0.22, 2.2, 18], "900 K": [0.019, 0.19, 1.8, 14]}, "conductivity_over_relaxation_time_by_axis_1e18_per_ohm_m_s": {"best conducting": {"300 K": [0.037, 0.37, 3.7, 33], "600 K": [0.035, 0.35, 3.4, 28], "900 K": [0.03, 0.3, 2.9, 23]}, "second": {"300 K": [0.033, 0.33, 3.2, 28], "600 K": [0.031, 0.31, 3.0, 24], "900 K": [0.026, 0.26, 2.5, 20]}, "third": {"300 K": [0.00097, 0.009, null, null], "600 K": [null, null, null, null], "900 K": [null, null, null, null]}}, "undoped_seebeck_coefficient_microvolt_per_K": {"900 K": 267}, "undoped_seebeck_coefficient_with_scattering_by_density_of_states_microvolt_per_K": {"900 K": 600}, "undoped_seebeck_coefficient_by_axis_microvolt_per_K": {"best conducting": {"900 K": 252}, "second": {"900 K": 283}, "third": {"900 K": null}}, "undoped_conductivity_over_relaxation_time_1e18_per_ohm_m_s": {"900 K": 0.00063}, "undoped_conductivity_over_relaxation_time_by_axis_1e18_per_ohm_m_s": {"best conducting": {"900 K": 0.00099}, "second": {"900 K": 0.0009}, "third": {"900 K": null}}, "undoped_carriers_of_each_sign_per_cm3": {"900 K": 1.2e+16}, "fermi_level_above_the_conduction_band_bottom_eV": {"300 K": [-0.1, -0.04, 0.04, 0.24], "600 K": [-0.25, -0.13, 0.0, 0.21], "900 K": [-0.43, -0.25, -0.07, 0.16]}, "conductivity_mass_in_electron_masses": {"300 K": [1.2, 1.2, 1.2, 1.4], "600 K": [1.3, 1.3, 1.3, 1.6], "900 K": [1.5, 1.5, 1.6, 2.0]}, "seebeck_mass_in_electron_masses": {"300 K": [1.4, 1.4, 1.3, 1.7], "600 K": [1.4, 1.4, 1.4, 1.6], "900 K": [1.5, 1.5, 1.6, 1.8]}, "highest_power_factor_over_relaxation_time_1e10_W_per_m_K2_s": {"300 K": 5.5, "600 K": 16, "900 K": 27}, "doping_at_that_power_factor_per_cm3": {"300 K": 7e+20, "600 K": 6e+20, "900 K": 9e+20}, "seebeck_coefficient_at_that_power_factor_microvolt_per_K": {"300 K": -61, "600 K": -117, "900 K": -142}, "with_a_coefficient_of_at_least_100_microvolt_per_K": {"highest_power_factor_over_relaxation_time_1e10_W_per_m_K2_s": {"300 K": 5.0}, "doping_at_that_power_factor_per_cm3": {"300 K": 8e+19}, "seebeck_coefficient_at_that_power_factor_microvolt_per_K": {"300 K": -162}}, "gap_of_these_bands_eV": 1.5}, "ground_state": {"method": "r²SCAN", "program": "dft", "energy_above_hull_meV_per_atom": 42, "magnetic_order": "none"}, "notes_on_the_results": {"notes": ["The bands are r²SCAN's, corrected by a fit to HSE06's own levels at 42 k-points. Near the edges the fit misses a point that is left out of it by about 2 meV, on average.", "The bands have a gap of 1.50 eV, against a gap of 0.81 eV in r²SCAN with spin–orbit coupling. HSE06 places f bands only roughly, so these results would be unreliable if the narrow f bands of La lay near a band edge, which this calculation doesn't tell.", "The sums count the calculated bands' states within 1.2 eV of the band edges, with BoltzTraP2's limit on the Fermi function's argument (fd._FD_XMAX) set to 60. For the second set, our script finds the mean squared velocity at each energy in bins of 0.005 meV, on up to eight randomly shifted k-meshes.", "BoltzTraP2 interpolated the bands from 894 k-points that symmetry leaves distinct, and misses further points near the edges by about 1 meV. The crystal's lattice planes lie up to 12.1 Å apart, so each k-point near a band edge was put on a line of 16 across the zone, at right angles to those planes. As a check, the sums were repeated with lines of half as many, and with a Fourier series that is smoother from one line to the next, each time with other random shifts. That changes the given tables of Seebeck coefficients and conductivities by 5% or less, with a coefficient's size taken as at least 86 μV/K and at most 500. The values along an axis are null wherever it conducts under 2% as well as the best, since the fit's errors of a few meV can exceed the bands' own dispersion along it.", "The undoped values hang on the gap, and the coefficient above all on the assumption that electrons and holes have the same relaxation time. At 900 K they hold only for a perfect crystal, since a real one's defects can outnumber so few carriers. At 300 and 600 K so few carriers cross the gap that they aren't given.", "The values without an axis are for grains of all orientations side by side. In so low a symmetry the axes are the conductivity's principal ones, which are found anew at each doping and temperature. It can conduct under 5% as well along the third as it does at best, so the coefficient there is of little use.", "The highest power factor is sought among the dopings of 10¹⁷ to 10²¹ per cm³ that give the coefficient the carriers' own sign, and leave the Fermi level within 0.5 eV of the gap. At 300 K its coefficient is under 100 μV/K in size, so the carriers' own conduction of heat would leave a poor thermoelectric.", "The remaining notes are on the crystal's structure and ground state.", "At its size, the gap in r²SCAN is typically 20 to 40% too narrow, by our tests, and can be under half the real one."]}, "run_times": {"this_property": ["r²SCAN+SOC single point with band energies, 6 runs (11 atoms, 120 k-points): from 14 s (bands at 12 k-points) to 46 s (bands at 40 k-points) on 16 vCPUs, summing to 2.6 min.", "Gaussian-process model of a hybrid's correction to the bands, 3 runs: 1 s each on 4 vCPUs (AMD EPYC), summing to 3 s.", "HSE06+SOC single point with band energies, 2 runs (11 atoms, 30 k-points, light settings): 1.8 min (bands at 12 k-points) and 2.0 min (bands at 18 k-points) on 16 vCPUs (Intel Xeon).", "r²SCAN+SOC single point with band energies, 6 runs (11 atoms, 120 k-points, bands at 118 k-points): 53 to 79 s each on 16 vCPUs (Intel Xeon), summing to 6.6 min.", "BoltzTraP2, band interpolation and Boltzmann transport, 3 runs (11 atoms, 9 bands): from 11 s (452 irreducible k-points) to 31 s (894 irreducible k-points) on 4 vCPUs (AMD EPYC), summing to 67 s.", "Together these used 3.5 vCPU-hours."]}}